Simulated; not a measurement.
{"formula": "Mn2As", "space_group": "Pm", "property": "magnetic moments under pressure", "method": {"name": "r²SCAN, from cells of slightly less and more volume with the shape and atoms relaxed, at 0 K", "program": "dft", "known_error": "In our tests of r²SCAN on three strongly magnetic metals, the net moment's fall with pressure was within 12% of the measured one in two of them, but three times too small in YFe₂, and in 29 crystals whose d ln m/d ln V was 1 or more, another meta-GGA found no magnetic order in half, and typically differed by a factor of two in the rest."}, "notes": ["r²SCAN can give V, Cr or Mn moments that are too large, or that the real metal lacks, and may then make it far too soft. In one test, on ten metals in which a third or more of the atoms were of those elements and had at least 1 μB, three bulk moduli were 24 to 43% below the measured ones, and the rest within 18%.", "The remaining notes are on the crystal's structure and ground state.", "r²SCAN can give a metal moments that are too large, or that the real one lacks, and can choose the wrong order.", "r²SCAN's large moments on Mn made several metals' volumes over 5% too large in our tests."], "caution": "The crystal's structure or ground state is in some doubt; see the notes after the results.", "structure": {"cell": {"a": 6.475, "b": 3.769, "c": 6.492, "beta": 119.52}, "sites": [["Mn", "1a", 0, 0, 0], ["Mn", "1a", 0.237, 0, 0.7268], ["Mn", "1a", 0.4989, 0, 0.2386], ["Mn", "1b", 0.2468, 0.5, 0.4024], ["Mn", "1b", 0.6552, 0.5, 0.9811], ["Mn", "1b", 0.8378, 0.5, 0.5988], ["As", "1a", 0.5811, 0, 0.6513], ["As", "1a", 0.909, 0, 0.3224], ["As", "1b", 0.2496, 0.5, 0.9908]], "relaxed_in": "r²SCAN", "starting_structure": "a calculated one from the Materials Cloud three-dimensional crystals database, as copied in the data set Massive Atomic Diversity"}, "values": {"log_moment_slope_with_log_volume": 0.73, "hydrostatic_bulk_modulus_GPa": 74.8}, "ground_state": {"method": "r²SCAN", "program": "dft", "energy_above_hull_meV_per_atom": 40, "magnetic_order": "antiferromagnetic", "kind_of_order_is_decided_in_this_method": false}, "notes_on_the_results": {"notes": ["With 2% less and more volume (steps of 0.02 in ln V), and the shape and atoms relaxed, in the same magnetic order, the pressure changes by +1.55 and −1.44 GPa, which is a bulk modulus of 74.8 GPa. Each 1% of volume changes a by 0.29%, b by 0.36% and c by 0.31%, and the angles too.", "The integral of the spin density's size, which is 2.64 μB per atom, changes by −1.50% when squeezed and by +1.42% when stretched, so d ln m/d ln V is 0.73.", "The remaining notes are on the crystal's structure and ground state.", "The crystal's relaxation began in space group P-62m with 9 atoms in the primitive cell, and didn't keep that symmetry.", "The crystal lies 40 meV per atom above another structure of this formula, a measured one (COD 9008324) in space group P4/nmm.", "The magnetic order is undecided, since the lowest states are too close to rank with confidence."]}, "run_times": {"this_property": ["r²SCAN relaxation in a fixed cell, 7 runs (18 atoms, 336 k-points, spin-polarised): from 89 s (2 steps) to 5.7 min (5 steps) on 16 vCPUs (AMD EPYC), summing to 20 min."]}}